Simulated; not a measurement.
{"formula": "CePt5Sb", "space_group": "P-1", "property": "magnetic ordering temperature, exchange couplings and magnons", "method": {"name": "r²SCAN linear response, with a classical Monte Carlo", "program": "The DFT code and UppASD 6.0.2"}, "notes": ["The spins are turned slightly, with all the electrons free to relax, and the energy is mapped on E = −Σ J e·e over pairs of unit vectors, so a positive J favours parallel spins.", "The response is on a k-mesh of 200 points, with 292 empty bands and a smearing of 0.1 eV.", "The Curie–Weiss temperature is much rougher than an ordering temperature, and can have the wrong sign where couplings compete.", "An element's sites are numbered as they come in the structure.", "The remaining notes are on the crystal's structure and ground state.", "r²SCAN leaves the 4f electron of trivalent Ce at the Fermi level, which can make an insulator a metal. A partly filled 4f shell has several states in r²SCAN, and a calculation can end in one that is up to 0.1 eV per atom above the lowest.", "r²SCAN can give a metal moments that are too large, or that the real one lacks, and can choose the wrong order."], "caution": "Some of these results are doubtful; see the notes after them.", "structure": {"cell": {"a": 5.363, "b": 5.371, "c": 10.805, "alpha": 103.39, "beta": 90.86, "gamma": 119.68}, "sites": [["Ce", "1a", 0, 0, 0], ["Ce", "1f", 0.5, 0, 0.5], ["Pt", "2i", 0.0184, 0.1391, 0.721], ["Pt", "2i", 0.125, 0.6949, 0.7238], ["Pt", "2i", 0.1588, 0.3309, 0.498], ["Pt", "2i", 0.33, 0.6175, 0.9404], ["Pt", "2i", 0.4256, 0.4116, 0.2834], ["Sb", "2i", 0.3955, 0.7947, 0.1833]], "relaxed_in": "r²SCAN", "starting_structure": "a measured one from the Crystallography Open Database"}, "values": {"neel_temperature_K": null}, "ground_state": {"method": "r²SCAN", "program": "dft", "energy_above_hull_meV_per_atom": 0, "magnetic_order": "antiferromagnetic", "kind_of_order_is_decided_in_this_method": false}, "notes_on_the_results": {"notes": ["Because of the f moments of Ce, none of the figures below is given as a value.", "In this calculation it is a metal. Its spins are Ce1 0.78 and Ce2 0.68 μB, with what they induce around them. Spin–orbit coupling is left out, and the functional describes the f moments of Ce badly, so what follows may be far from the truth.", "The chief couplings in meV, each with the first atom's number of such neighbours and how their spins lie: Ce1–Ce1 −0.57 (2 at 5.37 Å, parallel), +0.25 (2 at 5.37 Å, opposed), −0.19 (2 at 5.39 Å, opposed); Ce2–Ce2 −0.12 (2 at 5.37 Å, opposed), −0.03 (2 at 5.37 Å, parallel); Ce1–Ce2 −0.51 (2 at 6.00 Å, opposed), −0.09 (2 at 6.07 Å, parallel), +0.25 (2 at 6.09 Å, opposed). They are chosen by strength, number and nearness, and the strongest left out is Ce2–Ce2 −0.29 (2 at 9.28 Å, opposed).", "All of one atom's couplings add up to: Ce1 −1.31, Ce2 +0.54 meV. In such a sum each counts as positive where it favours this order. The model fades them out between 7 and 14 Å, and each sum is of the faded ones, though the chief couplings are given whole. Couplings that aren't listed change these sums markedly. In the model, parallel spins lie 0.77 meV per spin above this order, with the structure held.", "Cooled in UppASD, the model ends in a spiral or canted state, 1.3 meV per spin below this order. In that state the Ce1–Ce1 pairs at 5.37 Å that are parallel in this order have a mean cosine of −0.81, and the Ce1–Ce2 pairs at 6.09 Å that are opposed in this order have a mean cosine of +0.95.", "In a classical Monte Carlo (UppASD) the cooled state orders at 4.9 K, against 9.3 K in mean field. That state isn't the collinear order that was calculated. Couplings from small turns may not hold so far from the calculated order, so they suggest only that turning some spins would lower it. Moments this small change their size as they turn, which the model leaves out, so the temperatures may be wrong by a factor of two or more. The Curie–Weiss temperature is −7.2 K.", "The remaining notes are on the crystal's structure and ground state.", "The crystal's relaxation began in space group R-3 with 14 atoms in the primitive cell, and didn't keep that symmetry.", "The magnetic order is undecided, since the lowest states are too close to rank with confidence."]}, "run_times": {"this_property": ["r²SCAN single point (28 atoms, 30 k-points, spin-polarised, light settings): 18 s on 16 vCPUs (AMD EPYC).", "r²SCAN single point with exchange couplings (28 atoms, 200 k-points, spin-polarised): 3.2 h on 32 vCPUs (Intel Xeon).", "UppASD, classical Heisenberg Monte Carlo temperature scan with the model's ground state (4 spins and 168 couplings per cell, supercells of some thousands of spins): 73 s on 16 vCPUs (Intel Xeon).", "Together these used 103 vCPU-hours."]}}